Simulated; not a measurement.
{"formula": "LaHf2Ir2", "space_group": "I4/mmm", "property": "orbital make-up of the electronic states", "method": {"name": "r²SCAN, with Löwdin's projections of the states", "program": "our DFT code", "known_error": "In our tests on 61 crystals, our DFT code and VASP agreed within 0.05 eV on a centre and 1 point on a share nine times in ten, but another choice of orbitals often changes a share by 10 to 60% of itself, and typically moves a centre by 0.1 eV, or by 0.3 for an early metal's d and 0.7 for a metal's p."}, "notes": ["Our DFT code projects the states on free atoms' orbitals, made orthogonal by Löwdin's method, and our own script averages over energy, so counts and shares are approximate.", "A shell's centre is the mean energy of the middle 80% of its filled states, over all its element's atoms, and its marks are the means around their 10% and 90% points. Its count includes its share of the bonds, so a formally empty shell has one too.", "Energies are from the Fermi level, and states are counted down to −12 eV, or −17 for La 5d and Hf 5d. A shell may have gaps between its marks, so its centre is a mean and needn't be a level. Weight in a distant band can pull a mark far out, and the centre too.", "Densities of states are of both spins, and are converged to about 5%, except beside narrow peaks and in dips. Those at the Fermi level are averaged over about 0.1 eV, so beside a steep edge they take in its tail.", "The rest of the states lies in shells that aren't named, such as most elements' outer s, or in no orbital, as between the atoms. Most metals' empty p shells aren't projected on, so their neighbours' counts and shares take in part of that weight.", "The d shell of La is wide enough to take in part of the neighbours' states, so its weight in the filled states and at the Fermi level can be too high.", "The f shell of La is empty in the free atom, so its count is mixed in from other states, and its weight in the filled states and at the Fermi level depends much on the projection.", "These states are calculated without spin–orbit coupling, which would split Hf 5d and Ir 5d."], "structure": {"cell": {"a": 4.508, "c": 11.029}, "sites": [["La", "2a", 0, 0, 0], ["Hf", "4d", 0, 0.5, 0.25], ["Ir", "4e", 0, 0, 0.3803]], "relaxed_in": "r²SCAN", "starting_structure": "a calculated one from the Open Quantum Materials Database"}, "values": {"filled_shells": {"La 5d": {"electrons_per_atom": 2.1, "centre_eV": -2.25, "lower_mark_eV": -4.7, "upper_mark_eV": -0.2}, "La 4f": {"electrons_per_atom": 0.2, "centre_eV": -1.96, "lower_mark_eV": -3.8, "upper_mark_eV": -0.2}, "Hf 5d": {"electrons_per_atom": 3.0, "centre_eV": -2.46, "lower_mark_eV": -4.3, "upper_mark_eV": -0.3}, "Ir 5d": {"electrons_per_atom": 7.9, "centre_eV": -3.12, "lower_mark_eV": -4.1, "upper_mark_eV": -1.8}}, "states_at_the_fermi_level_per_eV_per_atom": 0.84, "mean_states_per_eV_per_atom_in_ranges_from_the_fermi_level": {"−1.5 to 0 eV": 0.63, "−0.3 to 0 eV": 0.89, "0 to 0.3 eV": 0.71, "0 to 1.5 eV": 0.69}, "shares_at_the_fermi_level_percent": {"Hf 5d": 44, "La 5d": 28, "Ir 5d": 12, "La 4f": 2, "the rest": 14}, "states_at_the_fermi_level_per_eV_per_atom_of_its_element": {"La 5d": 1.19, "La 4f": 0.086, "Hf 5d": 0.92, "Ir 5d": 0.25}}, "ground_state": {"method": "r²SCAN", "program": "our DFT code", "energy_above_hull_meV_per_atom": 0, "magnetic_order": "none"}, "notes_on_the_results": {"notes": ["Within 1.5 eV of the Fermi level the density of states, per eV and atom and averaged over about 0.1 eV, is highest (1.19) at the upper end of that range. Within 1.5 eV of the Fermi level it is lowest (0.42) at −0.70 eV."]}, "run_times": {"this_property": ["Our DFT code, r²SCAN single point with density of states (5 atoms, 9×9×9 k-mesh, 16×16×16 k-mesh for the density of states): 54 s on 4 vCPUs (AMD EPYC)."]}}